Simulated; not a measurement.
{"material": "amorphous SiO₂/largely crystalline HfO₂ with an oxide layer of 75% Na and 25% Ga", "family": "dipole layers between amorphous silica and largely crystalline hafnia", "design": {"dopant": "Ga", "codopant": "Na", "share": 75}, "added_cations_1e14_per_cm2": {"Ga": 1.81, "Na": 5.44}, "method": "Learned potentials made this structure. NEP89 quenched the two films, and PET-MAD relaxed them, and then, with every mass set to 25 u, melted the middle of the stack at 5000 K, held it at 3200 K for 4.5 ps, cooled it to 1400 K in 9 ps and then to 100 K, and relaxed it. r²SCAN at 500 eV (PAW, Γ point, dipole correction) then relaxed it for up to 12 steps, towards 0.12 eV/Å. Atoms tagged 0 stayed where the potentials put them, and those tagged 2 moved as one body. The undoped stacks' and crystalline oxides' values were calculated beforehand in the DFT code, with the same PAW files. A threshold shift is the vacuum step of a blank, which is the same stack with a layer of HfO₂, less this stack's.", "check_against_measurements": "This method missed its check: for six elements, differences between mean shifts were 0.32 V off, where 0.25 was allowed and predicting no change gives 0.44. That supports a large change's direction, and not its size. The other quantities are unchecked. No measured shift was compared for Ga. No measured shift was compared for Na.", "limits": "There is no silicon channel, gate metal or fixed charge, and the layer was put at the interface by hand. The potentials have no explicit long-range electrostatics. PET-MAD's energies favour large dipoles more than r²SCAN's do, so it probably exaggerates differences between layers. The slab's free faces can set its gap. The melt's height is fixed by an assumed volume for each oxide, which the added thickness mostly repeats.", "note": "This is one small glass. Its step scatters from glass to glass by 0.6 to 1.2 V, depending on the layer, so only the mean of many is a prediction. A state's shares are as the DFT code divides it among the atoms, and another division would give other shares.", "zero_of_the_shifts": "The blank only adds HfO₂ to HfO₂, which should shift nothing, yet its vacuum step lies 0.26 ± 0.05 V from that of the stack with no layer, for an unknown cause. So the zero of these shifts is unsure by about that much, and those from the blank were mostly more negative than the measured ones.", "threshold_shift_of_all_cells_V": {"mean": -1.174, "standard_error": 0.081, "cells": 125, "mean_from_the_stack_with_no_layer": -0.91}, "r2SCAN": {"vacuum_step_hafnia_less_silica_eV": -0.861, "slab_gap_eV": 3.471, "highest_filled_state_shares": {"O": 0.94, "Si": 0.04, "Hf": 0.0, "Ga": 0.0, "Na": 0.02}, "lowest_empty_state_shares": {"O": 0.4, "Si": 0.0, "Hf": 0.59, "Ga": 0.0, "Na": 0.0}, "threshold_shift_V": -0.816, "largest_force_left_eV_per_angstrom": 0.106, "dopants": {"Ga": {"effective_coordination_number": 4.45, "oxygen_bond_angstrom": 1.9, "share_of_its_oxygens_on_Si": 0.44, "share_of_its_oxygens_on_Hf": 0.56}, "Na": {"effective_coordination_number": 3.84, "oxygen_bond_angstrom": 2.368, "share_of_its_oxygens_on_Si": 0.83, "share_of_its_oxygens_on_Hf": 0.3}}, "Si_O_Si_bridges": 42, "oxygens_on_one_Si": 12, "O_O_bonds": 0}, "structure_from_the_learned_potentials": {"cell_angstrom": [10.5, 10.5, 28.0], "elements": "O O O O Si O O Si Si Si O O Si O O O O Si Si O O O O O Si Si O Si O O O O O Si Si Si O Si Si Si Si O O O O O O Si O O O O O O O O O O Si Si Si O O Si O O Si O O O Si O O O Hf O O Hf O O O Hf O O Hf O Hf Hf O O O O Hf Hf Hf O O O Hf Hf O O O O O O O Hf Hf Hf Hf O O Hf Hf O O O O Hf O O Hf Hf O Hf O Hf O O O Hf O O O O O O Hf O O O O O O O Ga O Na Na Ga O Na Na Na Na O O", "tags": "01001011111001110110111010011010100000000111001001101010000100000110111021211212122221222112111221122222221111111222111112112112121212122222121111111111111111", "positions_angstrom": [[6.782, 2.084, 7.39], [9.318, 6.192, 10.842], [2.41, 1.189, 8.187], [6.141, 0.869, 5.15], [4.558, 3.788, 12.544], [6.708, 7.78, 6.418], [5.958, 7.826, 11.995], [10.432, 1.573, 11.149], [9.555, 4.246, 14.672], [7.451, 8.403, 12.163], [9.52, 0.365, 15.197], [4.824, 8.987, 5.271], [7.979, 6.825, 6.836], [5.622, 0.499, 12.373], [4.534, 6.336, 9.609], [10.16, 2.806, 14.312], [10.348, 5.186, 8.072], [2.485, 0.467, 9.642], [8.307, 7.099, 9.759], [9.706, 1.882, 7.792], [10.388, 3.141, 10.986], [9.884, 5.182, 13.322], [7.074, 6.078, 9.876], [5.014, 4.557, 7.587], [5.212, 1.296, 11.028], [10.426, 5.354, 6.456], [1.465, 5.712, 6.004], [9.442, 1.368, 13.959], [2.236, 9.391, 9.192], [2.702, 5.34, 8.282], [7.969, 4.107, 14.893], [10.083, 3.88, 5.9], [10.246, 0.914, 12.623], [9.359, 0.531, 8.626], [7.016, 2.098, 5.777], [4.957, 0.007, 5.878], [5.346, 5.989, 5.328], [6.513, 0.741, 8.247], [1.21, 9.049, 7.91], [5.143, 7.518, 5.938], [9.977, 2.309, 6.246], [8.08, 8.485, 10.636], [1.372, 1.01, 10.622], [7.873, 1.623, 13.51], [9.336, 6.486, 5.961], [7.905, 10.429, 8.265], [3.88, 0.553, 10.439], [2.366, 6.455, 7.155], [0.948, 1.643, 5.911], [8.508, 7.429, 12.999], [6.212, 1.11, 9.773], [7.331, 5.355, 7.026], [4.611, 5.368, 12.289], [8.602, 1.874, 5.437], [3.758, 3.708, 9.859], [1.222, 7.476, 7.7], [6.362, 3.542, 5.377], [3.753, 7.246, 6.801], [2.174, 0.802, 6.591], [6.709, 4.793, 14.186], [5.979, 4.816, 6.306], [10.334, 9.829, 8.185], [5.356, 10.391, 7.476], [4.13, 4.898, 8.903], [1.809, 9.721, 6.563], [5.512, 3.667, 13.986], [6.696, 0.496, 13.606], [3.577, 0.885, 5.77], [9.327, 0.864, 10.182], [7.334, 5.208, 12.676], [8.807, 5.953, 12.386], [8.545, 7.534, 8.156], [7.772, 5.67, 21.024], [9.737, 4.27, 18.787], [2.52, 6.789, 21.32], [2.602, 7.018, 19.191], [7.835, 1.823, 17.163], [9.522, 1.537, 21.321], [2.567, 1.726, 19.055], [7.769, 8.196, 20.831], [6.004, 9.682, 18.797], [4.27, 4.205, 22.42], [4.262, 2.949, 20.837], [6.02, 8.162, 22.783], [2.519, 1.54, 21.322], [7.905, 7.199, 17.097], [6.022, 6.788, 21.315], [4.269, 9.454, 22.418], [2.522, 5.355, 22.85], [7.513, 9.621, 13.214], [5.336, 2.811, 11.543], [0.767, 8.195, 20.834], [7.746, 8.553, 18.69], [2.299, 0.458, 17.287], [4.236, 3.1, 18.72], [6.023, 5.353, 22.844], [0.768, 2.946, 20.839], [7.736, 9.812, 17.017], [6.056, 0.562, 17.128], [6.021, 1.538, 21.32], [9.521, 2.91, 22.792], [2.518, 8.162, 22.79], [6.02, 0.102, 22.847], [2.521, 0.104, 22.848], [4.27, 0.423, 21.028], [7.77, 2.946, 20.836], [7.582, 4.724, 17.647], [9.426, 5.837, 17.568], [7.879, 3.042, 18.713], [0.798, 3.026, 18.77], [4.224, 8.546, 18.666], [0.853, 6.755, 17.371], [10.192, 4.926, 15.939], [0.77, 9.451, 22.419], [7.771, 9.45, 22.417], [9.521, 0.1, 22.848], [4.181, 7.124, 17.119], [0.768, 9.683, 17.02], [6.086, 7.156, 19.087], [9.494, 0.465, 17.284], [9.489, 7.066, 19.212], [7.771, 0.421, 21.03], [3.678, 3.076, 15.289], [6.059, 6.077, 17.308], [9.519, 8.159, 22.786], [0.8, 8.345, 18.683], [3.071, 4.815, 15.95], [7.772, 4.204, 22.416], [5.067, 4.772, 18.381], [9.519, 5.353, 22.846], [4.179, 10.102, 17.148], [0.771, 4.202, 22.423], [2.385, 4.232, 18.459], [6.019, 2.913, 22.788], [2.458, 9.527, 18.917], [0.771, 0.419, 21.029], [0.772, 5.668, 21.03], [2.519, 2.913, 22.793], [9.522, 6.787, 21.317], [4.262, 8.198, 20.834], [9.47, 1.752, 19.201], [4.269, 5.672, 21.029], [6.034, 1.999, 19.131], [0.6, 1.799, 17.254], [9.538, 9.56, 18.826], [6.039, 0.448, 15.062], [5.64, 6.268, 11.05], [3.208, 3.262, 13.241], [1.18, 3.851, 12.628], [8.474, 8.673, 15.132], [2.612, 5.889, 17.546], [6.106, 5.911, 15.178], [1.363, 3.874, 9.274], [4.396, 8.506, 9.18], [4.016, 6.593, 14.651], [8.88, 4.111, 9.371], [4.792, 2.371, 16.889], [2.598, 1.531, 15.609]]}, "structure_after_r2SCAN": {"cell_angstrom": [10.5, 10.5, 28.0], "elements": "O O O O Si O O Si Si Si O O Si O O O O Si Si O O O O O Si Si O Si O O O O O Si Si Si O Si Si Si Si O O O O O O Si O O O O O O O O O O Si Si Si O O Si O O Si O O O Si O O O Hf O O Hf O O O Hf O O Hf O Hf Hf O O O O Hf Hf Hf O O O Hf Hf O O O O O O O Hf Hf Hf Hf O O Hf Hf O O O O Hf O O Hf Hf O Hf O Hf O O O Hf O O O O O O Hf O O O O O O O Ga O Na Na Ga O Na Na Na Na O O", "tags": "01001011111001110110111010011010100000000111001001101010000100000110111021211212122221222112111221122222221111111222111112112112121212122222121111111111111111", "positions_angstrom": [[6.782, 2.084, 7.39], [9.495, 6.26, 10.737], [2.41, 1.189, 8.187], [6.141, 0.869, 5.15], [4.774, 3.82, 12.422], [6.708, 7.78, 6.418], [6.084, 7.848, 11.958], [10.484, 1.595, 11.091], [9.863, 4.292, 14.511], [7.583, 8.419, 12.11], [9.826, 0.415, 15.08], [4.824, 8.987, 5.271], [7.979, 6.825, 6.836], [5.718, 0.598, 12.404], [4.613, 6.341, 9.556], [10.44, 2.842, 14.142], [10.348, 5.186, 8.072], [2.536, 0.466, 9.633], [8.409, 7.101, 9.734], [9.706, 1.882, 7.792], [10.417, 3.164, 10.946], [10.146, 5.246, 13.171], [7.201, 6.049, 9.87], [5.014, 4.557, 7.587], [5.275, 1.306, 11.024], [10.426, 5.354, 6.456], [1.465, 5.712, 6.004], [9.67, 1.416, 13.859], [2.261, 9.392, 9.184], [2.702, 5.34, 8.282], [8.28, 4.126, 14.754], [10.083, 3.88, 5.9], [10.41, 0.875, 12.533], [9.359, 0.531, 8.626], [7.016, 2.098, 5.777], [4.957, 0.007, 5.878], [5.346, 5.989, 5.328], [6.513, 0.741, 8.247], [1.21, 9.049, 7.91], [5.143, 7.518, 5.938], [9.977, 2.309, 6.246], [8.178, 8.498, 10.578], [1.422, 1.069, 10.554], [8.1, 1.671, 13.406], [9.336, 6.486, 5.961], [7.905, 10.429, 8.265], [3.919, 0.568, 10.46], [2.366, 6.455, 7.155], [0.948, 1.643, 5.911], [8.658, 7.446, 12.92], [6.249, 1.037, 9.778], [7.331, 5.355, 7.026], [4.802, 5.403, 12.23], [8.602, 1.874, 5.437], [3.718, 3.758, 9.907], [1.222, 7.476, 7.7], [6.362, 3.542, 5.377], [3.753, 7.246, 6.801], [2.174, 0.802, 6.591], [7.003, 4.78, 14.046], [5.979, 4.816, 6.306], [10.334, 9.829, 8.185], [5.356, 10.391, 7.476], [4.13, 4.898, 8.903], [1.809, 9.721, 6.563], [5.797, 3.666, 13.828], [6.907, 0.564, 13.533], [3.577, 0.885, 5.77], [9.348, 0.872, 10.175], [7.587, 5.185, 12.537], [9.02, 5.988, 12.281], [8.545, 7.534, 8.156], [8.226, 5.786, 20.831], [10.184, 4.378, 18.571], [2.975, 6.905, 21.128], [3.046, 7.117, 18.993], [8.283, 1.953, 16.99], [9.977, 1.654, 21.129], [3.0, 1.841, 18.882], [8.224, 8.312, 20.639], [6.44, 9.794, 18.692], [4.725, 4.321, 22.228], [4.716, 3.065, 20.645], [6.475, 8.278, 22.591], [2.974, 1.656, 21.129], [8.336, 7.314, 16.883], [6.477, 6.904, 21.123], [4.724, 9.57, 22.226], [2.978, 5.471, 22.658], [7.67, 9.672, 13.106], [5.514, 2.858, 11.374], [1.222, 8.312, 20.642], [8.182, 8.649, 18.516], [2.73, 0.548, 17.136], [4.657, 3.232, 18.548], [6.478, 5.47, 22.652], [1.223, 3.062, 20.647], [8.143, 9.937, 16.904], [6.475, 0.689, 17.062], [6.476, 1.654, 21.128], [9.976, 3.026, 22.6], [2.972, 8.278, 22.597], [6.475, 0.218, 22.654], [2.976, 0.22, 22.656], [4.724, 0.539, 20.836], [8.224, 3.062, 20.644], [8.014, 4.85, 17.48], [9.851, 5.946, 17.362], [8.331, 3.167, 18.524], [1.24, 3.136, 18.581], [4.665, 8.654, 18.492], [1.287, 6.843, 17.172], [10.551, 4.976, 15.748], [1.225, 9.567, 22.226], [8.226, 9.566, 22.225], [9.976, 0.217, 22.656], [4.627, 7.244, 16.928], [1.198, 9.778, 16.849], [6.532, 7.263, 18.897], [9.926, 0.565, 17.146], [9.928, 7.167, 19.013], [8.226, 0.537, 20.838], [4.016, 3.139, 15.146], [6.488, 6.186, 17.119], [9.974, 8.275, 22.594], [1.235, 8.441, 18.488], [3.459, 4.906, 15.788], [8.227, 4.32, 22.224], [5.494, 4.893, 18.192], [9.974, 5.469, 22.654], [4.62, 10.209, 17.04], [1.226, 4.318, 22.231], [2.82, 4.346, 18.292], [6.474, 3.029, 22.596], [2.882, 9.62, 18.756], [1.226, 0.535, 20.836], [1.227, 5.784, 20.838], [2.974, 3.029, 22.601], [9.977, 6.903, 21.124], [4.717, 8.314, 20.642], [9.921, 1.866, 19.015], [4.724, 5.788, 20.837], [6.477, 2.11, 18.935], [1.04, 1.897, 17.075], [9.981, 9.661, 18.668], [6.348, 0.528, 15.014], [5.755, 6.315, 10.974], [3.451, 3.269, 13.128], [1.466, 3.897, 12.381], [8.795, 8.778, 14.989], [3.051, 5.998, 17.357], [6.43, 5.924, 15.013], [1.355, 3.845, 9.201], [4.405, 8.499, 9.129], [4.373, 6.722, 14.459], [8.886, 4.122, 9.397], [5.164, 2.482, 16.736], [3.011, 1.545, 15.427]]}, "run_times": ["melt and quench of 2 cells with the learned potential PET-MAD, 64 runs (158 atoms): 2,685 to 6,241 s each on 4 vCPUs (AMD EPYC, Intel Xeon).", "r²SCAN relaxation, 125 runs (158 atoms): 138 to 780 s each on 16 vCPUs (AMD EPYC, Intel Xeon).", "HSE06 single point, 4 runs (158 atoms): 514 to 1,085 s each on 16 vCPUs (AMD EPYC, Intel Xeon)."]}